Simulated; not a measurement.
{"title": "Selective deposition: binding and first reactions of Hf(NMe₂)₄ [tetrakis(dimethylamido)hafnium] on bare tetragonal W₂N(001), of the β-Mo₂N type", "notation": "A star marks what is bound to the surface. NMe₂ is dimethylamido.", "series": [{"series": "Selective deposition: Hf(NMe₂)₄ [tetrakis(dimethylamido)hafnium] on each surface", "what_changes": "the surface"}, {"series": "Selective deposition: each precursor on bare tetragonal W₂N(001), of the β-Mo₂N type", "what_changes": "the precursor"}], "method": {"slab": "The slab was cut from the bulk crystal, with 4 atomic layers. The lowest 2 are held at the bulk's places. The best arrangements from annealing with the learned potential PET-MAD-S were at most 0.01 eV lower in DFT. For this record DFT relaxed all but the 48 held atoms of the slab's 96 (W₆₄N₃₂), in a periodic cell of 12.10 by 12.10 Å at 90° (1.46 nm²) that is 27.5 Å high.", "dft": "Plane-wave PAW DFT, with a cutoff of 510 eV (around which the plane waves fade out), a 3×3 mesh of k-points centred on Γ, Gaussian smearing of 0.2 eV and a dipole correction. Each gas is one molecule in a box, at the same cutoff. Structures were converged on r²SCAN+rVV10's own forces, to 0.03 eV/Å unless a doubt says otherwise, by our optimiser, in which a learned potential only chooses the next point. Each energy is then a single point with a search for lower electronic states, magnetic ones included. The values in optB88-vdW, rev-vdW-DF2 and RPBE are such single points on r²SCAN+rVV10's structures, and not those methods' own minima or saddles. RPBE has no dispersion term, so can put a state that dispersion binds, as it does a large adsorbed molecule, far too high.", "search_for_poses": "Poses of the whole molecule were proposed by the learned potential PET-MAD-S 1.6.0 and another learned potential, from 240 starts and by brief heating. DFT relaxed 7 of the lowest. The bound state is the lowest that stayed whole, of those and of the reactions' own starts, and a lower one may exist.", "search_for_reactions": "The sorts of reaction were chosen by rule, from the molecule's groups and the face's sites. Each was searched with the potential PET-MAD (PET-MAD-S 1.6, learned from r²SCAN without spin), with D3(BJ) added, from many docked starts at a few sites of each kind and from the lowest poses, by climbing from half-made bonds and by driving them. DFT followed the likeliest paths of the likeliest sorts, going by their tops and by how firmly their products are held. A product is its own path's, and a lower one may lie at another site. A saddle has a negative curvature in DFT, and was followed down on both sides. No barrier was searched for between the gas, the bound state and a path's own start. A lower path, or another reaction altogether, may exist.", "warnings": "The optimiser's points go through the program's interface for dynamics, which can warn of a trajectory's energy whenever the search jumps to an unrelated structure. A real change of electronic state at a given structure shows against its single point, and is then listed as a doubt.", "states": "All of these are r²SCAN+rVV10's, unless a key names another method. An atom's number is its place in the cell, and a bonded neighbour is any atom within about 1.3 times the sum of the covalent radii, which at a saddle can be a mere contact. Energies count from the surface before the step, with any arriving gas far away. An imaginary wavenumber is from DFT's curvature along a direction that the optimiser's model gave, so its size is a lower limit. Atoms' moments are Hirshfeld's. Where a molecule has no bound empty level, its LUMO is a state of its box. A d band's centre is taken from 10 eV below the Fermi level to 5 eV above. The dipole is the whole cell's, and is positive where its positive end is on top. Lists of vibrations hold the other atoms still, and so can give a smaller imaginary one. Positions are those of the molecule and the atoms that hold it, with the vacuum along +z."}, "known_errors": ["This method's transition states missed our check against measurements: r²SCAN+rVV10 put 18 of 19, mostly of small molecules on silicon and metals, lower against the gas than experiments do, and was off by 0.38 eV on average (76% of their mean size, or 3.7 decades in a rate at 250 °C), and rev-vdW-DF2 by 0.30 eV (59%). A second check judged r²SCAN+rVV10's mean errors by pass marks that we fixed beforehand. Its measurements are mostly of small molecules, and its desorptions mostly of weakly bound ones, near 200 K. The 55 free-energy barriers to desorption from metals were 22% off, mostly too high, which passes, but is no better than guessing one value for all (rev-vdW-DF2 was 30% off, mostly too low, and misses). Without Au and Ag r²SCAN+rVV10's error is 32%, which would miss. The 31 on bare oxides and graphite were 18% off, which passes (rev-vdW-DF2 was 29% off, and misses). The 20 prefactors of desorption were 1.5 decades off, mostly too high, which only just passes, but is no better than guessing one value for all. The 16 free-energy barriers to a first reaction on metals were 26% off, mostly too low, which misses (rev-vdW-DF2 was 26% off, mostly too low, and misses). The 14 free-energy barriers to a layer's decomposition on metals were 51% off, mostly too high, which misses, and is no better than guessing one value for all (rev-vdW-DF2 was 50% off, and misses). The worst was four times too high, in a perfect layer that left its fragments no free site, and 3 more layers gave no value. The 10 chances that a precursor reacts at a collision were 4.2 decades off, too high in 8, which misses, and is no better than guessing one value for all (rev-vdW-DF2 was 4.0 decades off, too high in 8, and misses). About half of those references are our estimates from the dose that saturates a face, whereas the calculation is for its best site. The 12 chances that H₂ or CH₄ reacts at a collision with a metal were 1.6 decades off, too high in 12, which passes (rev-vdW-DF2 was 1.0 decades off, too high in 10, and passes). The 43 full layers' densities were 27% off, which misses. On metals the outcome was right for 42 of 43 molecules that react on heating, and 18 of 27 that leave whole, which misses. Another 5 of its slowest cases hadn't ended. No rate was checked for a precursor of Mo, Ru or Hf, on a native oxide, or for any precursor on a layer.", "In r²SCAN+rVV10, 39 bound states moved by 0.02 eV on average (1% of the binding), and by 0.2 eV at most. The tops of 34 fastest reactions moved by 0.11 eV (11% of the barrier): four were lower by 0.1 to 0.5 eV, and three were higher, the worst by 0.8 and 1.2 eV. Once a slower reaction's top fell by 0.5 eV, which made it the fastest. Both searches share their potentials and their rules for sites, so they can miss the same path.", "Outside the rates, energies are electronic ones, extrapolated to no smearing, with no zero-point, thermal or entropy terms and no spin–orbit coupling. They hold for this slab and coverage, and the slab's size wasn't varied for this case.", "The face is one ideal slab, without steps, defects or impurities other than any that its description names, and it carries one such molecule in each cell.", "These are calculated steps on ideal slabs, and no forecast of whether or where a film grows, even where the methods agree. A rule that we built on such steps called 22 of 50 published cases of selective deposition rightly (44%), where always saying “no selectivity” gets 25.", "The W₂N(001) slab isn't in its lowest form. The values here count from the slab as it was prepared, unless they say otherwise."], "doubts": ["This ordered crystal is a model of the cubic phase, whose N atoms are disordered."], "binding": {"value": {"quantity": "adsorption energy, which is negative where it binds. With its sign turned it's the barrier to desorption, if none lies in the way of adsorption", "eV": {"r²SCAN+rVV10": -4.87, "optB88-vdW": -4.13, "rev-vdW-DF2": -4.08, "RPBE": -0.58}, "agreement": "The slab's 3 methods with dispersion agree on the sign, and span 0.79 eV, or 16% of r²SCAN+rVV10's value. RPBE, without dispersion, has the same sign as r²SCAN+rVV10."}, "relaxed_poses_above_the_lowest_in_r²SCAN+rVV10_eV": "0.00, 0.00, 0.00, 0.09, 0.11, 0.11, 0.27. These are the relaxations' own energies, before any search for a lower magnetic state.", "held_by": "3 bonds between its N and the face's W and 1 bond between its Hf and the face's W", "shortest_distances_Å": {"its N to the face's W": 2.17, "its Hf to the face's W": 3.19}, "its_most_stretched_bond": "Hf–N, by 14%", "states": {"the surface alone": {"bonded_neighbours_Å": {"W90": "N61 2.01, N85 2.15, N86 2.16", "W91": "N58 2.01, N87 2.15, N82 2.16"}, "bader_charges_e": {"W90": 1.0, "W91": 1.0}, "moments_muB": {"cell": 0.0, "W90": -0.01, "W91": -0.01}, "work_function_eV": 3.89, "d_band_centres_from_the_fermi_level_eV": {"W90": -0.7, "W91": -0.7}, "cell's_moment_by_method_muB": {"r²SCAN+rVV10": 0.0, "rev-vdW-DF2": 0.0, "optB88-vdW": 0.0, "RPBE": 0.0}, "dipole_e_Å": 0.44}, "the free molecule": {"bonded_neighbours_Å": {"Hf97": "N126 2.03, N99 2.03, N108 2.03, N117 2.04", "N99": "C100 1.44, C98 1.45, Hf97 2.03", "N117": "C116 1.45, C118 1.45, Hf97 2.04"}, "bader_charges_e": {"Hf97": 2.4, "N99": -1.27, "N117": -1.27}, "homo_lumo_gap_eV": {"r²SCAN+rVV10": 4.44}}, "the bound molecule": {"bonded_neighbours_Å": {"W90": "N61 2.13, N86 2.16, N117 2.17, N85 2.22", "W91": "N58 2.13, N87 2.15, N99 2.17, N82 2.23", "Hf97": "N126 2.08, N108 2.24, N117 2.32, N99 2.32, W74 3.19", "N99": "C100 1.47, C98 1.47, W91 2.17, Hf97 2.32", "N117": "C118 1.47, C116 1.47, W90 2.17, Hf97 2.32"}, "bader_charges_e": {"W90": 1.1, "W91": 1.1, "Hf97": 2.13, "N99": -1.25, "N117": -1.26, "sum over the atoms from the gas": -0.41}, "moments_muB": {"cell": 0.5, "W90": 0.0, "W91": 0.0, "Hf97": 0.04, "N99": 0.0, "N117": 0.0}, "work_function_eV": 3.02, "dipole_e_Å": 1.12}}, "vibrations": {"method": "r²SCAN+rVV10, harmonic, with imaginary wavenumbers written as negative", "moving_atoms": "C8H24HfN4", "zero_point_energy_less_the_reactants_eV": 0.12, "wavenumbers_per_cm": [3258, 3254, 3079, 3060, 3056, 3054, 2998, 2998, 2985, 2984, 2977, 2975, 2958, 2952, 2947, 2931, 2917, 2916, 2915, 2904, 2838, 2836, 2805, 2790, 1507, 1495, 1488, 1486, 1483, 1480, 1474, 1473, 1470, 1463, 1459, 1457, 1455, 1454, 1449, 1446, 1440, 1436, 1435, 1425, 1417, 1407, 1405, 1385, 1264, 1219, 1217, 1216, 1156, 1145, 1143, 1142, 1131, 1112, 1102, 1099, 1092, 1089, 1089, 1076, 1076, 1039, 1038, 1027, 962, 923, 915, 912, 531, 522, 514, 509, 478, 472, 461, 441, 438, 375, 371, 331, 320, 303, 300, 299, 292, 288, 279, 269, 262, 253, 218, 209, 196, 175, 173, 165, 160, 139, 137, 124, 117, 96, 90, 77, 62, 32, 18]}, "positions_Å": "N58 4.54 4.53 10.04; N61 7.56 1.51 10.04; W73 4.53 1.51 12.03; W74 7.51 4.48 12.06; N82 2.98 3.04 12.20; N85 6.06 -0.05 12.21; N86 9.14 3.04 12.25; N87 6.07 6.13 12.26; W90 7.57 1.57 12.17; W91 4.60 4.56 12.17; Hf97 5.97 2.95 14.39; C98 5.26 5.70 14.98; N99 4.43 4.68 14.32; C100 3.09 4.89 14.87; H101 4.99 6.71 14.61; H102 5.12 5.67 16.06; H103 6.32 5.57 14.74; H104 3.03 4.59 15.93; H105 2.31 4.34 14.33; H106 2.82 5.96 14.79; C107 4.69 0.04 14.82; N108 4.38 1.37 14.27; C109 3.04 1.66 14.79; H110 3.92 -0.69 14.47; H111 5.66 -0.31 14.51; H112 4.63 0.04 15.91; H113 3.02 1.61 15.89; H114 2.32 0.89 14.43; H115 2.68 2.63 14.49; C116 8.72 2.24 14.97; N117 7.70 1.41 14.32; C118 7.92 0.06 14.88; H119 8.59 3.30 14.73; H120 9.73 1.97 14.60; H121 8.69 2.10 16.05; H122 7.36 -0.71 14.34; H123 8.98 -0.20 14.79; H124 7.63 0.02 15.94; C125 7.22 4.18 17.03; N126 6.28 3.27 16.42; C127 5.50 2.60 17.44; H128 7.80 4.72 16.27; H129 6.71 4.94 17.64; H130 7.93 3.66 17.69; H131 4.78 1.91 17.01; H132 6.14 2.03 18.13; H133 4.93 3.32 18.06"}, "notes_on_the_binding": ["In optB88-vdW the atoms' moments differ much from r²SCAN+rVV10's in the surface alone and the bound molecule.", "In rev-vdW-DF2 the atoms' moments differ much from r²SCAN+rVV10's in the surface alone and the bound molecule.", "In RPBE the atoms' moments differ much from r²SCAN+rVV10's in the surface alone and the bound molecule."], "reactions": [{"sort": "scission of one of its C–H bonds on the face's metal atoms", "equation": "Hf(NMe₂)₄ → C₈H₂₃HfN₄* + H*, by C–H scission, on the face's metal atoms", "reacting_bonds": {"where_the_path's_search_began": "at a C bonded to three H and one N, over one W atom", "bonds_to_break": ["C109–H115"], "pairs_that_the_search_drew_together": ["H115–W94", "C109–W94"]}, "outcome": "One saddle was found on the path. The product has a lower form, which a learned potential found and DFT relaxed, and the way to it wasn't calculated. The reaction energy is that form's.", "doubts": ["Some of these results are doubtful; see the notes after them."], "values": [{"quantity": "barrier, from the bound molecule to the highest saddle", "eV": {"r²SCAN+rVV10": 0.51, "optB88-vdW": 0.49, "rev-vdW-DF2": 0.49, "RPBE": 0.55}, "agreement": "The slab's 3 methods with dispersion span 0.02 eV, or 4% of r²SCAN+rVV10's value."}, {"quantity": "energy of the highest saddle, from the reactants apart", "eV": {"r²SCAN+rVV10": -4.36, "optB88-vdW": -3.64, "rev-vdW-DF2": -3.6, "RPBE": -0.03}, "agreement": "The slab's 3 methods with dispersion agree on the sign, and span 0.76 eV, or 17% of r²SCAN+rVV10's value."}, {"quantity": "reaction energy with all the products on the surface, from the reactants apart", "eV": {"r²SCAN+rVV10": -5.72, "optB88-vdW": -4.89, "rev-vdW-DF2": -4.8, "RPBE": -1.23}, "agreement": "The slab's 3 methods with dispersion agree on the sign, and span 0.92 eV, or 16% of r²SCAN+rVV10's value. RPBE, without dispersion, has the same sign as r²SCAN+rVV10."}], "notes": ["In optB88-vdW the atoms' moments differ much from r²SCAN+rVV10's in the surface before the step, the path's start, the saddle, the path's end and the settled product.", "In rev-vdW-DF2 the atoms' moments differ much from r²SCAN+rVV10's in the surface before the step, the path's start, the saddle, the path's end and the settled product.", "In RPBE the atoms' moments differ much from r²SCAN+rVV10's in the surface before the step, the path's start, the saddle, the path's end and the settled product."], "states": [{"state": "the path's start", "is": "a minimum", "energy_eV": -4.76, "lengths_Å": {"C109–H115": 1.14, "H115–W94": 2.18, "C109–W94": 2.84}, "bonded_neighbours_Å": {"W94": "N57 2.03, N82 2.13, N81 2.24", "C109": "H113 1.09, H114 1.10, H115 1.14, N108 1.46", "H115": "C109 1.14"}, "bader_charges_e": {"W94": 0.99, "C109": 0.3, "H115": -0.07, "sum over the atoms from the gas": -0.33}, "moments_muB": {"cell": 0.33, "W94": 0.0, "C109": 0.0, "H115": 0.0}, "work_function_eV": 2.89, "dipole_e_Å": 1.24, "other_bonds_since_the_reactants": "W80–N108, N84–Hf97, W89–N99 and W96–N117 formed"}, {"state": "the saddle", "is": "a saddle", "energy_eV": -4.36, "lengths_Å": {"C109–H115": 1.53, "H115–W94": 1.78, "C109–W94": 2.45}, "imaginary_wavenumber_per_cm": 1015, "bonded_neighbours_Å": {"W94": "H115 1.78, N57 2.09, N82 2.12, N81 2.27, C109 2.45", "C109": "H113 1.09, H114 1.09, N108 1.46, W94 2.45", "H115": "W94 1.78"}, "bader_charges_e": {"W94": 1.11, "C109": 0.15, "H115": -0.17, "sum over the atoms from the gas": -0.59}, "moments_muB": {"cell": 0.22, "W94": 0.01, "C109": 0.0, "H115": 0.0}, "work_function_eV": 2.94, "dipole_e_Å": 1.2, "other_bonds_since_the_reactants": "W80–N108, N84–Hf97, W89–N99 and W96–N117 formed"}, {"state": "the path's end", "is": "a minimum", "energy_eV": -5.28, "lengths_Å": {"C109–H115": 2.6, "H115–W94": 1.91, "C109–W94": 2.26}, "bonded_neighbours_Å": {"W94": "H115 1.91, N57 2.09, N82 2.13, N81 2.28, C109 2.26", "C109": "H113 1.09, H114 1.10, N108 1.50, W94 2.26", "H115": "W94 1.91, W77 1.96"}, "bader_charges_e": {"W94": 1.34, "C109": -0.03, "H115": -0.43, "sum over the atoms from the gas": -1.07}, "moments_muB": {"cell": 0.23, "W94": 0.01, "C109": 0.0, "H115": 0.0}, "work_function_eV": 3.01, "dipole_e_Å": 1.15, "other_bonds_since_the_reactants": "W77–H115, W80–N108, N84–Hf97, W89–N99 and W96–N117 formed"}, {"state": "the settled product", "bonded_neighbours_Å": {"W94": "N57 2.11, N82 2.12, N81 2.25, C109 2.23", "C109": "H113 1.09, H114 1.10, N108 1.51, W94 2.23", "H115": "W77 1.74"}, "bader_charges_e": {"W94": 1.22, "C109": -0.06, "H115": -0.42}, "moments_muB": {"cell": -0.25, "W94": 0.0, "C109": 0.0, "H115": 0.0}, "work_function_eV": 3.09, "dipole_e_Å": 1.06}], "vibrations_at_its_top": {"method": "r²SCAN+rVV10, harmonic, with imaginary wavenumbers written as negative", "moving_atoms": "C8H24HfN5W", "zero_point_energy_less_the_reactants_eV": -0.04, "wavenumbers_per_cm": [3118, 3098, 3095, 3073, 3070, 3054, 3047, 3032, 3030, 3028, 3009, 2995, 2994, 2970, 2967, 2940, 2931, 2928, 2913, 2903, 2880, 2872, 2849, 1866, 1509, 1496, 1492, 1485, 1481, 1475, 1471, 1465, 1464, 1459, 1458, 1454, 1450, 1439, 1437, 1437, 1432, 1426, 1423, 1407, 1405, 1389, 1261, 1259, 1223, 1218, 1173, 1153, 1149, 1148, 1146, 1133, 1116, 1114, 1099, 1096, 1089, 1082, 1071, 1031, 1024, 1018, 961, 915, 910, 905, 787, 709, 543, 526, 517, 505, 498, 491, 474, 470, 467, 395, 387, 355, 336, 318, 297, 292, 282, 280, 275, 274, 270, 258, 252, 250, 232, 218, 207, 204, 194, 189, 166, 158, 148, 138, 128, 124, 116, 112, 103, 88, 78, 67, 60, 56, -1019]}, "positions_Å": {"the saddle": "N57 1.51 1.50 10.06; W80 1.43 -1.39 12.04; N81 -0.07 0.03 12.04; N82 3.08 3.06 12.39; N84 3.16 -3.16 12.27; W89 4.60 -1.50 12.17; W94 1.56 1.60 12.15; W96 1.44 -4.56 12.19; Hf97 2.56 -2.49 14.41; C98 5.41 -2.97 14.86; N99 4.66 -1.83 14.34; C100 5.07 -0.66 15.14; H101 6.47 -2.92 14.57; H102 5.35 -3.02 15.96; H103 5.04 -3.92 14.45; H104 6.15 -0.51 15.04; H105 4.83 -0.82 16.20; H106 4.59 0.25 14.79; C107 -0.15 -0.94 14.78; N108 1.20 -0.85 14.21; C109 1.69 0.52 14.34; H110 -0.67 -1.82 14.37; H111 -0.13 -1.06 15.87; H112 -0.74 -0.05 14.54; H113 2.78 0.56 14.31; H114 1.38 0.96 15.29; H115 0.79 1.61 13.76; C116 2.38 -5.73 14.89; N117 1.65 -4.56 14.38; C118 0.36 -4.53 15.11; H119 3.40 -5.76 14.52; H120 1.89 -6.67 14.56; H121 2.39 -5.75 15.99; H122 -0.26 -3.72 14.74; H123 -0.18 -5.47 14.94; H124 0.53 -4.40 16.18; C125 3.03 -3.37 17.31; N126 2.47 -2.31 16.49; C127 2.07 -1.23 17.37; H128 3.45 -4.17 16.70; H129 3.85 -3.00 17.95; H130 2.28 -3.82 17.98; H131 1.70 -0.38 16.80; H132 1.28 -1.54 18.07; H133 2.91 -0.87 17.98", "the settled product": "N57 1.50 1.51 10.06; W77 -1.52 1.49 11.96; W80 1.44 -1.44 11.98; N81 -0.06 0.03 12.00; N82 3.07 3.05 12.42; N84 3.09 -3.09 12.21; W89 4.63 -1.44 12.17; W94 1.63 1.51 12.17; W96 1.43 -4.60 12.18; Hf97 2.59 -2.48 14.41; C98 5.63 -2.67 14.92; N99 4.67 -1.72 14.34; C100 4.86 -0.46 15.09; H101 6.66 -2.37 14.68; H102 5.53 -2.71 16.01; H103 5.49 -3.68 14.51; H104 5.90 -0.13 15.00; H105 4.62 -0.60 16.15; H106 4.22 0.33 14.68; C107 -0.09 -1.22 14.67; N108 1.22 -0.88 14.13; C109 1.50 0.60 14.20; H110 -0.23 -2.30 14.73; H111 -0.23 -0.80 15.68; H112 -0.93 -0.76 14.08; H113 2.39 0.77 14.81; H114 0.67 1.07 14.74; H115 -1.50 1.46 13.69; C116 2.60 -5.60 14.90; N117 1.70 -4.56 14.37; C118 0.43 -4.74 15.12; H119 3.63 -5.45 14.53; H120 2.29 -6.60 14.56; H121 2.60 -5.60 16.00; H122 -0.37 -4.16 14.66; H123 0.12 -5.79 15.08; H124 0.55 -4.44 16.16; C125 3.14 -3.22 17.31; N126 2.48 -2.25 16.47; C127 1.96 -1.18 17.30; H128 3.67 -3.98 16.72; H129 3.90 -2.75 17.96; H130 2.44 -3.75 17.98; H131 2.74 -0.77 17.95; H132 1.58 -0.36 16.69; H133 1.15 -1.53 17.96"}, "notes_on_the_results": {"doubts": ["The single point of the path's start has a force of 0.14 eV/Å, where the run that made its structure had 0.02. That run had no spin, and the single point has moments.", "The program warned of the electronic state or energy of the settled product (unconfirmed state)."]}}, {"sort": "scission of its Hf–NMe₂ bond", "equation": "Hf(NMe₂)₄ → Hf(NMe₂)₃* + NMe₂*", "reacting_bonds": {"where_the_path's_search_began": "with the molecule's Hf brought to a W atom bonded to three N, and its N to a W atom bonded to two N", "bonds_to_break": ["Hf97–N108"], "pairs_that_the_search_drew_together": ["Hf97–W94", "N108–W80"]}, "outcome": "One saddle was found on the path.", "doubts": ["Some of these results are doubtful; see the notes after them."], "values": [{"quantity": "barrier, from the bound molecule to the highest saddle", "eV": {"r²SCAN+rVV10": 0.52, "optB88-vdW": 0.54, "rev-vdW-DF2": 0.54, "RPBE": 0.52}, "agreement": "The slab's 3 methods with dispersion span 0.02 eV, or 4% of r²SCAN+rVV10's value."}, {"quantity": "energy of the highest saddle, from the reactants apart", "eV": {"r²SCAN+rVV10": -4.35, "optB88-vdW": -3.59, "rev-vdW-DF2": -3.55, "RPBE": -0.06}, "agreement": "The slab's 3 methods with dispersion agree on the sign, and span 0.80 eV, or 18% of r²SCAN+rVV10's value. RPBE, without dispersion, has the same sign as r²SCAN+rVV10."}, {"quantity": "reaction energy with all the products on the surface, from the reactants apart", "eV": {"r²SCAN+rVV10": -4.68, "optB88-vdW": -3.86, "rev-vdW-DF2": -3.84, "RPBE": -0.39}, "agreement": "The slab's 3 methods with dispersion agree on the sign, and span 0.84 eV, or 18% of r²SCAN+rVV10's value. RPBE, without dispersion, has the same sign as r²SCAN+rVV10."}], "notes": ["In optB88-vdW the atoms' moments differ much from r²SCAN+rVV10's in the surface before the step, the path's start, the saddle and the path's end.", "In rev-vdW-DF2 the atoms' moments differ much from r²SCAN+rVV10's in the surface before the step, the path's start, the saddle and the path's end.", "In RPBE the atoms' moments differ much from r²SCAN+rVV10's in the surface before the step, the path's start, the saddle and the path's end."], "states": [{"state": "the saddle", "is": "a saddle", "energy_eV": -4.35, "lengths_Å": {"Hf97–N108": 3.45, "Hf97–W94": 2.93, "N108–W80": 4.17}, "imaginary_wavenumber_per_cm": 143, "bonded_neighbours_Å": {"W80": "N81 2.13, N84 2.25, W65 2.64, W72 2.86, Hf97 3.05", "W94": "N57 2.11, N82 2.14, N126 2.20, N81 2.23", "Hf97": "N117 2.05, N126 2.19, N99 2.19, C98 2.73, W80 3.05, W89 3.12", "N108": "C109 1.44, C107 1.46, W89 2.12"}, "bader_charges_e": {"W80": 0.46, "W94": 1.06, "Hf97": 1.98, "N108": -1.2, "sum over the atoms from the gas": -0.47}, "moments_muB": {"cell": 0.24, "W80": 0.23, "W94": 0.01, "Hf97": 0.03, "N108": -0.01}, "work_function_eV": 2.88, "dipole_e_Å": 1.24, "other_bonds_since_the_reactants": "W73–N99, W89–Hf97, W89–N108 and W94–N126 formed"}, {"state": "the path's end", "is": "a minimum", "energy_eV": -4.68, "lengths_Å": {"Hf97–N108": 3.96, "Hf97–W94": 2.93, "N108–W80": 4.25}, "bonded_neighbours_Å": {"W80": "N81 2.13, N84 2.20, W65 2.64, W72 2.85, Hf97 3.06", "W94": "N57 2.11, N82 2.13, N126 2.19, N81 2.25", "Hf97": "N117 2.05, N99 2.17, N126 2.20, C98 2.72, W80 3.06, W89 3.12", "N108": "C109 1.46, C107 1.48, W75 2.22, W89 2.35"}, "bader_charges_e": {"W80": 0.49, "W94": 1.06, "Hf97": 1.96, "N108": -1.17, "sum over the atoms from the gas": -0.49}, "moments_muB": {"cell": -0.03, "W80": 0.24, "W94": 0.01, "Hf97": 0.03, "N108": 0.0}, "work_function_eV": 2.92, "dipole_e_Å": 1.2, "other_bonds_since_the_reactants": "W73–N99, W75–N108, W80–Hf97, W89–Hf97, W89–N108 and W94–N126 formed"}], "notes_on_the_results": {"doubts": ["At the saddle none of the step's own bonds is clearly forming or breaking: each is either well beyond a bond's length or little changed by the unstable mode, in which N108 moves most. So it's either a very loose saddle or that of another motion on the way, such as a group's turning. Values that rest on it are this path's, and a better path may lie lower."]}}], "other_sorts_that_were_searched": [{"sort": "scission of one of its C–H bonds at the face's N", "equation": "Hf(NMe₂)₄ → C₈H₂₃HfN₄* + H*, by C–H scission, with the H going to the face's N", "outcome": "The potential ranked it behind those above, so DFT didn't follow it."}], "rates": {"about": "Rates are by transition-state theory, from each named method's energies on r²SCAN+rVV10's structures, with a value for each temperature. The spread is the range of the methods' logarithms. rev-vdW-DF2 and optB88-vdW are close kin, so their agreement shows little. Gases are ideal, with their translation, rigid rotation, symmetry number and spin. Calculated vibrations are r²SCAN+rVV10's harmonic ones, of the whole molecule and of the surface's light atoms that it engages. A small imaginary one counts as real, and any under 50 cm⁻¹ is raised to that. Estimated vibrations come from a rule of ours, which turns a gas's rigid motions into soft vibrations and is fitted to calculated ones, so their prefactors are only typical ones. On 919 calculated states, most of them outside that fit, it misses the free energy's thermal part by 12% on average (about 13-fold in a rate at 280 °C), and by far more with bulky ligands, so it's shifted to match a like calculated state where there is one. Every site is taken to cover 0.2 nm², to match the calculated one, to ignore its neighbours and to trap each molecule that strikes it while it's empty. Desorption follows from that by detailed balance. “At once” marks a constant over kT/h, about 10¹³ s⁻¹, where this theory fails and no spread is given. A reaction's rate is how fast an unreacted site is converted for good, if that were its only reaction. A product can fall back until its by-product leaves, or until a further step uses it up, which is assumed to take a second. Only the time that a site spends unreacted is counted, so a rate can exceed that step's. An H atom that splits off an arriving molecule on a metal is assumed not to return. The rate includes the wait for a molecule, so it can't exceed the collisions, and methods that all reach that limit may still differ on the barrier. Tunnelling, other conformers and a weakly bound molecule's free gliding are left out, so the spread isn't the whole error. These are single steps on an ideal face, and not rates of growth.", "celsius": [150, 250, 350, 450], "gas_pressure_Pa": 10, "log10_collisions_with_a_site_per_second": [4.1, 4.1, 4.0, 4.0], "the_whole_molecule": {"vibrations": "calculated", "entropy_of_adsorption_J_per_mol_K_at_250_C_and_1_bar": -321, "desorption": {"log10_prefactor_per_second_at_250_C": 24.6, "arrhenius_activation_energy_eV_at_250_C": {"r²SCAN+rVV10": 4.8, "rev-vdW-DF2": 4.01, "optB88-vdW": 4.05}, "log10_rate_constant_per_second": {"r²SCAN+rVV10": [-32.5, -21.6, -14.2, -8.9], "rev-vdW-DF2": [-23.1, -14.0, -7.8, -3.4], "optB88-vdW": [-23.7, -14.4, -8.2, -3.7], "spread": [9.4, 7.6, 6.4, 5.5]}}, "log10_share_of_sites_taken_if_it_did_not_react": {"r²SCAN+rVV10": [0.0, 0.0, 0.0, 0.0], "rev-vdW-DF2": [0.0, 0.0, 0.0, 0.0], "optB88-vdW": [0.0, 0.0, 0.0, 0.0], "spread": [0.0, 0.0, 0.0, 0.0]}}, "reactions": [{"equation": "Hf(NMe₂)₄ → C₈H₂₃HfN₄* + H*, by C–H scission, on the face's metal atoms", "vibrations": "calculated", "over_its_transition_state_from_the_bound_molecule": {"log10_prefactor_per_second_at_250_C": 13.3, "arrhenius_activation_energy_eV_at_250_C": {"r²SCAN+rVV10": 0.4, "rev-vdW-DF2": 0.37, "optB88-vdW": 0.37}, "log10_rate_constant_per_second": {"r²SCAN+rVV10": [8.5, 9.4, 10.0, 10.5], "rev-vdW-DF2": [8.8, 9.7, 10.2, 10.7], "optB88-vdW": [8.8, 9.6, 10.2, 10.7], "spread": [0.3, 0.3, 0.2, 0.2]}}, "log10_reverse_rate_constant_per_second": {"r²SCAN+rVV10": [-2.8, 0.3, 2.4, 3.9], "rev-vdW-DF2": [-1.0, 1.8, 3.7, 5.0], "optB88-vdW": [-1.5, 1.3, 3.3, 4.7], "spread": [1.8, 1.5, 1.3, 1.1]}, "log10_chance_that_a_colliding_molecule_reacts_before_it_leaves": {"r²SCAN+rVV10": [0.0, 0.0, 0.0, 0.0], "rev-vdW-DF2": [0.0, 0.0, 0.0, 0.0], "optB88-vdW": [0.0, 0.0, 0.0, 0.0], "spread": [0.0, 0.0, 0.0, 0.0]}, "log10_rate_per_site_per_second_if_it_were_the_only_reaction": {"r²SCAN+rVV10": [4.1, 4.1, 4.0, 4.0], "rev-vdW-DF2": [4.1, 4.1, 4.0, 4.0], "optB88-vdW": [4.1, 4.1, 4.0, 4.0], "spread": [0.0, 0.0, 0.0, 0.0]}}, {"equation": "Hf(NMe₂)₄ → Hf(NMe₂)₃* + NMe₂*", "note": "By r²SCAN+rVV10 at 150 °C its product mostly falls back, so its rate rests on the assumed further step, and would be higher if that is quicker, as when its parts move apart on the metal or one of them desorbs.", "vibrations": "calculated and estimated", "over_its_transition_state_from_the_bound_molecule": {"log10_prefactor_per_second_at_250_C": 13.4, "log10_rate_constant_per_second": {"r²SCAN+rVV10": [7.4, 8.6, 9.3, 9.9], "rev-vdW-DF2": [7.2, 8.4, 9.2, 9.8], "optB88-vdW": [7.2, 8.4, 9.2, 9.8], "spread": [0.2, 0.2, 0.1, 0.1]}}, "log10_rate_per_site_per_second_if_it_were_the_only_reaction": {"r²SCAN+rVV10": [-1.6, -1.4, -1.2, -1.0], "rev-vdW-DF2": [-2.2, -1.9, -1.6, -1.4], "optB88-vdW": [-2.4, -2.0, -1.7, -1.5], "spread": [0.8, 0.6, 0.5, 0.5]}}]}, "run_times": ["placing of the adsorbate's starts, by geometry alone: 12 s on 4 vCPUs (AMD EPYC).", "relaxations with a learned potential, and not DFT, 2 runs (133 atoms): 1 to 73 s each on one shared H100.", "anneals by molecular dynamics, and relaxations with a learned potential, and not DFT, 3 runs (133 atoms): 26 to 90 s each on one shared H100.", "search for poses with the learned potential PET-MAD-S 1.6.0 and D3 (133 atoms): 1,229 s on 16 vCPUs (Intel Xeon).", "r²SCAN+rVV10 relaxation, with the learned potential PET-MAD choosing the steps, 8 runs (96 to 133 atoms): 345 to 1,456 s each on 16 vCPUs (AMD EPYC, Intel Xeon).", "r²SCAN+rVV10 single point, with a search for lower electronic states, 7 runs (96 to 133 atoms): 3,638 to 16,294 s each on 16 vCPUs (AMD EPYC, Intel Xeon).", "r²SCAN+rVV10 relaxation of a molecule in the DFT code, with the learned potential PET-MAD choosing the steps (37 atoms): 169 s on 16 vCPUs (AMD EPYC).", "r²SCAN+rVV10 single point of a molecule in the DFT code, with a search for lower electronic states (37 atoms): 47 s on 16 vCPUs (AMD EPYC).", "search for the step's paths with the learned potential PET-MAD and D3(BJ), 3 runs (133 atoms): 6,123 to 6,881 s each on 16 vCPUs (AMD EPYC).", "r²SCAN+rVV10 search for saddles and their ends in the DFT code, with the learned potential PET-MAD choosing the steps, 2 runs (133 atoms): 3,604 to 6,436 s each on 32 vCPUs (AMD EPYC, Intel Xeon).", "rev-vdW-DF2 single point of a molecule in the DFT code, with a search for lower electronic states (37 atoms): 23 s on 16 vCPUs (AMD EPYC).", "optB88-vdW single point of a molecule in the DFT code, with a search for lower electronic states (37 atoms): 24 s on 16 vCPUs (AMD EPYC).", "RPBE single point of a molecule in the DFT code, with a search for lower electronic states (37 atoms): 21 s on 16 vCPUs (AMD EPYC).", "rev-vdW-DF2 single point, with a search for lower electronic states, 3 runs (96 to 133 atoms): 278 to 411 s each on 32 vCPUs (AMD EPYC).", "optB88-vdW single point, with a search for lower electronic states, 3 runs (96 to 133 atoms): 446 to 985 s each on 32 vCPUs (Intel Xeon).", "RPBE single point, with a search for lower electronic states, 3 runs (96 to 133 atoms): 304 to 932 s each on 32 vCPUs (AMD EPYC, Intel Xeon).", "rev-vdW-DF2 single points on 3 structures in the DFT code, with a search for lower electronic states, 2 runs (133 atoms): 3,141 to 3,183 s each on 32 vCPUs (Intel Xeon).", "optB88-vdW single points on 3 structures in the DFT code, with a search for lower electronic states, 2 runs (133 atoms): 1,059 to 1,962 s each on 32 vCPUs (AMD EPYC, Intel Xeon).", "RPBE single points on 3 structures in the DFT code, with a search for lower electronic states, 2 runs (133 atoms): 1,189 to 2,163 s each on 32 vCPUs (AMD EPYC, Intel Xeon).", "a run of the DFT code that needed more memory (133 atoms): 4,487 s on 16 vCPUs (Intel Xeon).", "r²SCAN+rVV10 single point, with a search for lower electronic states, 2 runs (133 atoms): 3,648 to 9,969 s each on 32 vCPUs (AMD EPYC, Intel Xeon).", "r²SCAN+rVV10 relaxation, with the learned potential PET-MAD choosing the steps (133 atoms): 5,960 s on 32 vCPUs (Intel Xeon).", "r²SCAN+rVV10 force constants by finite differences in the DFT code, 13 runs (37 to 133 atoms): 985 to 23,040 s each on 16 vCPUs (AMD EPYC, Intel Xeon).", "r²SCAN+rVV10 force constants by finite differences in the DFT code, 3 runs (133 atoms): 9,972 to 14,863 s each on 32 vCPUs (AMD EPYC, Intel Xeon)."]}